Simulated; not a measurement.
{"formula": "Sc2In4O9", "space_group": "P-3c1", "property": "point defect", "of": {"defect": "O vacancy", "site": ["O", "12g", 0.0359, 0.3604, 0.9161]}, "method": {"name": "DD-RSH-CAM supercell at one k-point, with the atoms held where r²SCAN left them after a search in PBEsol, and corrected for its size", "program": "VASP 6.6.1, with our DFT code for the band gap and the permittivities, and pydefect 0.10.1 for the correction", "known_error": "Seven anion vacancies' levels were 0.2 eV from measured ones on average."}, "notes": ["The remaining notes are on the crystal's structure and ground state.", "The gap in r²SCAN is typically 20 to 30% too narrow, by our tests."], "caution": "Some of these results are doubtful; see the notes after them.", "values": {"host_band_gap_eV": 5.05, "stable_charges": [2, 1, 0], "further_charges_may_be_stable": true, "transition_levels": [{"charges": "+2/+1", "above_valence_band_eV": 3.51, "below_conduction_band_eV": 1.54}, {"charges": "+1/0", "above_valence_band_eV": 3.65, "below_conduction_band_eV": 1.4}]}, "structure": {"cell": {"a": 5.441, "c": 14.524}, "sites": [["Sc", "4c", 0, 0, 0.1448], ["In", "4d", "1/3", "2/3", 0.0233], ["In", "4d", "1/3", "2/3", 0.3096], ["O", "6f", 0.2903, 0, 0.25], ["O", "12g", 0.0359, 0.3604, 0.9161]], "relaxed_in": "r²SCAN", "starting_structure": "a calculated one from the Alexandria database"}, "ground_state": {"method": "r²SCAN", "program": "our DFT code", "energy_above_hull_meV_per_atom": 41, "magnetic_order": "none"}, "notes_on_the_results": {"notes": ["Charges from +2 to 0 were calculated, in a supercell of 120 atoms whose images lie 10.9 Å apart. There, at one mean-value k-point, away from Γ, VASP relaxed seven defect structures with PBEsol, and then, with r²SCAN, the best at each charge that the defect held. A relaxation stops, often at its first step in the second functional, once it is predicted to gain under 4 meV more in the first or 8 meV in the second, and that gain is counted. One that runs out of steps may have up to 50 meV left. The size correction (after Kumagai and Oba) uses a static permittivity of 13.3 to 15.8 by axis. Of two sites it is on the one that is lowest at a charge of +2, by 0.10 eV in PBEsol. Its other charges were started only there, and on another site its levels may differ.", "VASP then ran DD-RSH-CAM on three of the defect's structures and on the perfect cell, with the atoms held. Those are the states that were stable in r²SCAN or might become so, and the hybrid hasn't tested any other charge. The valence-band top is the perfect cell's highest level, moved by r²SCAN's step from its k-point to the true top, and the gap of 5.1 eV is DD-RSH-CAM's by our DFT code. DD-RSH-CAM's share of exact exchange falls from 100% at short range to 23% at long range, which is the inverse of the crystal's electronic permittivity, and is half way between at 0.3 Å.", "As the Fermi level rises through the gap, the defect's charge goes from +2 to +1, then 0. (+2/+1) lies 3.51 eV above the valence-band top and 1.54 eV below the conduction-band bottom. (+1/0) lies 3.65 eV above the valence-band top and 1.40 eV below the conduction-band bottom. No negative state was found to be stable in the gap.", "Counting from the valence-band top, the study from r²SCAN's energies, in HSE06's gap of 4.0 eV, has (+2/+1) at 2.64 eV; (+1/0) at 2.77 eV. That puts (+2/+1) 1.36 eV and (+1/0) 1.24 eV below HSE06's conduction-band bottom.", "At a charge of +2, its nearest Sc (at first 2.07 Å away) moves about 0.3 Å outwards, and its 3 nearest In (at first 2.13 to 2.26 Å away) move about 0.2 Å outwards. At a charge of +1, with one unpaired electron, its nearest Sc (at first 2.07 Å away) moves about 0.2 Å outwards, and its 3 nearest In (at first 2.13 to 2.26 Å away) move about 0.05 Å outwards. At a charge of 0, its nearest Sc (at first 2.07 Å away) moves about 0.15 Å outwards, and its 3 nearest In (at first 2.13 to 2.26 Å away) move by up to 0.4 Å inwards.", "No run was made at a negative charge, since the search stops where PBEsol shows no level of the defect's own for more electrons, so such a state isn't ruled out.", "The charge +1 is stable by only 0.07 eV, which is within this method's error, so it may not be stable at all. In our tests on nine oxides of Zn, Cd or main-group metals, DD-RSH-CAM's gap was always wider than the measured one, by 0.7 eV on average. So this gap may be too wide, and levels may lie nearer one edge or both than is given."]}, "run_times": {"this_property": ["Our DFT code, r²SCAN DFPT permittivity and Born charges with their ground state (30 atoms, 36 k-points, further k-points of its own for the field's response): 37 s on 16 vCPUs (AMD EPYC).", "Our DFT code, RPA@r²SCAN dielectric matrix at one q-point with its ground state (30 atoms, 4 k-points, 1,553 empty bands, 150 eV screening cutoff): 59 s on 16 vCPUs (AMD EPYC).", "Our DFT code, DD-RSH-CAM single point (30 atoms, 36 k-points): 61 s on 16 vCPUs (Intel Xeon 6975P-C).", "Our DFT code, DD-RSH-CAM's screened stand-in single point with band energies (30 atoms, 36 k-points, bands at 2 k-points): 2.9 min on 16 vCPUs (Intel Xeon).", "Our DFT code, r²SCAN single point (30 atoms, 36 k-points): 14 s on 4 vCPUs (Intel Xeon).", "Our DFT code, HSE06 single point with band energies (30 atoms, 36 k-points, bands at 2 k-points): 3.5 min on 16 vCPUs (Intel Xeon).", "Our DFT code, r²SCAN single point with band energies (30 atoms, 54 k-points, bands at 4 k-points): 11 s on 4 vCPUs (Intel Xeon 6975P-C).", "Our DFT code, r²SCAN DFPT Γ-point phonons, permittivity and Born charges with their ground state (30 atoms, 36 k-points, further k-points of its own for the field's response): 2.0 min on 16 vCPUs (Intel Xeon).", "pydefect, finite-size charge corrections, 9 runs: 2 to 5 s each on 4 vCPUs (AMD EPYC), summing to 29 s.", "Its runs, timed or not, include those on the perfect crystal, and the semilocal search for the defect's structures."]}}